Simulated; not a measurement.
{"material": "Al₃Sc(111) on Zr-ended ZrB₂(0001) (aluminium diboride structure)", "family": "metal films on borides", "design": {"metal": "Al3Sc(111)", "substrate": "ZrB2(0001):Zr"}, "interface": "Al₃Sc(111) on Zr-ended ZrB₂(0001) (aluminium diboride structure)", "metal_structure": "L1₂", "model": "A clean film on a clean face, at 0 K. It is strained to a common cell with at least six of its atoms to a layer, and never to a smaller one or a multiple of that, even where the two lattices match, so it usually meets the face at many different sites. The work of adhesion is the work to part them, or twice the metal's surface energy if that is less. The contact angle follows from it by the Young–Dupré equation.", "method": "r²SCAN+rVV10 with PAW at 450 eV, in the DFT code. The learned potential PET-MAD searched for the face's reconstruction and the film's placing, and DFT relaxed the lowest that it found, with the ceramic's lower half held and the film's outer layers rigid. There is no dipole correction. Each material's crystal and surface energy, and an insulator's band edges, were calculated once beforehand, and aren't among this design's timed runs.", "check_against_measurements": {"summary": "The work of adhesion was compared with published wetting, mostly read at second hand (Samsonov 1973, Passerone 2006 and 2007, and others). Nearly all is of liquid drops, whose works were divided by 0.78, the median ratio of the liquids' measured tensions to the calculated surface energies. On 18 pairs, changes were 1.21 J/m² off, against 1.36 for predicting none. All 18 were calculated to wet fully, though 13 were measured at over 90°, perhaps on oxidised faces. Each value is then twice the metal's surface energy, whatever the substrate. With one disputed pair, Cu on TiB₂, the method is no better than predicting no change. The height is unchecked. Those pairs are all on TiB₂, ZrB₂ and HfB₂, so the other borides are unchecked, as are films of Sb, Bi and compounds.", "properties": {"work of adhesion": {"bar": "missed, with an error in a change of 1.21 J/m² where at most 0.45 was allowed, and 55% of signs right where 80% were needed", "least_change_taken_as_resolved": "1.3 J/m²"}}}, "warnings": ["The film is perfectly ordered, and none of its elements is let gather at a face. Its contact angle is only formal."], "work_of_adhesion_J_per_m2": 3.0, "work_to_part_J_per_m2": 3.47, "work_to_part_before_sides_relax_J_per_m2": 3.64, "work_to_part_by_PET_MAD_J_per_m2": 3.13, "given_back_as_sides_relax_J_per_m2": {"film": 0.15, "ceramic": 0.02}, "contact_angle_degrees": 0, "metal_surface_energy_J_per_m2": 1.5, "ceramic_surface_energy_mean_of_both_faces_J_per_m2": 4.35, "first_layer_above_highest_ceramic_atom_angstrom": 2.57, "first_layer_to_nearest_ceramic_atom": {"Al–B": {"least_angstrom": 4.16, "mean_angstrom": 4.32, "film_atoms": 12, "film_atoms_near_the_least": 12, "near_means_within_angstrom": 0.35}, "Al–Zr": {"least_angstrom": 2.8, "mean_angstrom": 2.86, "film_atoms": 12, "film_atoms_near_the_least": 12, "near_means_within_angstrom": 0.35}, "Sc–B": {"least_angstrom": 4.54, "mean_angstrom": 4.63, "film_atoms": 4, "film_atoms_near_the_least": 4, "near_means_within_angstrom": 0.35}, "Sc–Zr": {"least_angstrom": 2.87, "mean_angstrom": 3.1, "film_atoms": 4, "film_atoms_near_the_least": 4, "near_means_within_angstrom": 0.35}}, "in_the_top_angstrom_of_a_cell_of_the_bare_face": "1 Zr", "area_angstrom2": 112.7, "film_principal_strains": [-0.0113, -0.0113], "angle_as_laid_between_film_shortest_in_plane_bond_and_face_shortest_repeat_degrees": 13.9, "k_mesh": [3, 3, 1], "crystals": ["Al₃Sc is indexed in Pm-3m, with a = 4.079 Å, as DFT relaxed it. It started from the Materials Project's entry mp-2121, which PET-MAD relaxed first."], "structure_relaxed_by_PET_MAD": {"cell_angstrom": [[-7.91, -8.22, 0.0], [3.164, -10.96, 0.0], [0.0, 0.0, 29.497]], "elements": ["B", "B", "B", "B", "B", "B", "B", "B", "B", "B", "B", "B", "B", "B", "B", "B", "B", "B", "B", "B", "B", "B", "B", "B", "B", "B", "Zr", "Zr", "Zr", "Zr", "Zr", "Zr", "Zr", "Zr", "Zr", "Zr", "Zr", "Zr", "Zr", "B", "B", "B", "B", "B", "B", "B", "B", "B", "B", "B", "B", "B", "B", "B", "B", "B", "B", "B", "B", "B", "B", "B", "B", "B", "B", "Zr", "Zr", "Zr", "Zr", "Zr", "Zr", "Zr", "Zr", "Zr", "Zr", "Zr", "Zr", "Zr", "B", "B", "B", "B", "B", "B", "B", "B", "B", "B", "B", "B", "B", "B", "B", "B", "B", "B", "B", "B", "B", "B", "B", "B", "B", "B", "Zr", "Zr", "Zr", "Zr", "Zr", "Zr", "Zr", "Zr", "Zr", "Zr", "Zr", "Zr", "Zr", "Al", "Al", "Al", "Al", "Al", "Al", "Al", "Al", "Al", "Al", "Al", "Al", "Sc", "Sc", "Sc", "Sc", "Al", "Al", "Al", "Al", "Al", "Al", "Al", "Al", "Al", "Al", "Al", "Al", "Sc", "Sc", "Sc", "Sc", "Al", "Al", "Al", "Al", "Al", "Al", "Al", "Al", "Al", "Al", "Al", "Al", "Sc", "Sc", "Sc", "Sc", "Al", "Al", "Al", "Al", "Al", "Al", "Al", "Al", "Al", "Al", "Al", "Al", "Sc", "Sc", "Sc", "Sc"], "positions_angstrom": [[-3.163, -14.614, 5.5], [-4.745, -11.874, 5.5], [-6.327, -9.134, 5.5], [-1.581, -11.874, 5.5], [-3.163, -9.134, 5.5], [-4.745, -6.394, 5.5], [0.001, -9.134, 5.5], [-1.581, -6.394, 5.5], [-3.163, -3.653, 5.5], [1.583, -6.394, 5.5], [0.001, -3.653, 5.5], [1.583, -11.874, 5.5], [-4.745, -17.354, 5.5], [-1.583, -15.526, 5.5], [-3.165, -12.786, 5.5], [-4.746, -10.046, 5.5], [-0.001, -12.786, 5.5], [-1.583, -10.046, 5.5], [-3.165, -7.306, 5.5], [1.581, -10.046, 5.5], [-0.001, -7.306, 5.5], [-1.583, -4.566, 5.5], [-4.746, -15.526, 5.5], [-6.328, -12.786, 5.5], [-0.001, -1.826, 5.5], [-6.328, -7.306, 5.5], [-3.164, -16.44, 7.142], [-4.746, -13.7, 7.142], [-6.328, -10.96, 7.142], [-1.582, -13.7, 7.142], [-3.164, -10.96, 7.142], [-4.746, -8.22, 7.142], [0.0, -10.96, 7.142], [-1.582, -8.22, 7.142], [-3.164, -5.48, 7.142], [1.582, -8.22, 7.142], [0.0, -5.48, 7.142], [-1.582, -2.74, 7.142], [-7.91, -8.22, 7.142], [-3.164, -14.614, 8.954], [-4.746, -11.874, 8.954], [-6.328, -9.134, 8.954], [-1.582, -11.874, 8.954], [-3.164, -9.134, 8.954], [-4.746, -6.394, 8.954], [0.0, -9.134, 8.954], [-1.582, -6.394, 8.954], [-3.164, -3.653, 8.954], [1.582, -6.394, 8.954], [0.0, -3.653, 8.954], [1.582, -11.874, 8.954], [-4.746, -17.354, 8.954], [-1.582, -15.527, 8.954], [-3.164, -12.787, 8.954], [-4.746, -10.047, 8.954], [0.0, -12.787, 8.954], [-1.582, -10.047, 8.954], [-3.164, -7.307, 8.954], [1.582, -10.047, 8.954], [0.0, -7.307, 8.954], [-1.582, -4.567, 8.954], [-4.746, -15.527, 8.954], [-6.328, -12.787, 8.954], [0.0, -1.827, 8.954], [-6.328, -7.307, 8.954], [-3.164, -16.437, 10.728], [-4.748, -13.693, 10.734], [-6.333, -10.958, 10.733], [-1.583, -13.701, 10.73], [-3.165, -10.958, 10.73], [-4.744, -8.221, 10.728], [0.001, -10.959, 10.73], [-1.576, -8.22, 10.735], [-3.162, -5.483, 10.734], [1.584, -8.215, 10.733], [-0.0, -5.478, 10.743], [-1.587, -2.743, 10.735], [-0.003, 0.0, 10.727], [-3.166, -14.605, 12.512], [-4.759, -11.859, 12.522], [-6.339, -9.132, 12.504], [-1.582, -11.872, 12.514], [-3.155, -9.135, 12.513], [-4.741, -6.403, 12.506], [0.019, -9.127, 12.523], [-1.58, -6.408, 12.524], [-3.171, -3.671, 12.524], [1.595, -6.382, 12.522], [-0.015, -3.645, 12.523], [1.575, -11.878, 12.512], [-4.741, -17.344, 12.504], [-1.58, -15.532, 12.513], [-3.169, -12.774, 12.509], [-4.751, -10.044, 12.511], [-0.008, -12.795, 12.511], [-1.569, -10.046, 12.511], [-3.149, -7.317, 12.521], [1.586, -10.04, 12.512], [0.017, -7.311, 12.524], [-1.596, -4.575, 12.525], [-4.742, -15.507, 12.519], [-6.329, -12.767, 12.523], [-0.017, -1.83, 12.519], [-6.327, -7.305, 12.507], [-3.151, -16.437, 14.218], [-4.723, -13.641, 14.266], [-6.368, -10.901, 14.279], [-1.6, -13.702, 14.235], [-3.155, -10.944, 14.233], [-4.748, -8.235, 14.218], [0.013, -10.971, 14.236], [-1.538, -8.267, 14.271], [-3.19, -5.546, 14.281], [1.654, -8.209, 14.282], [0.006, -5.474, 14.163], [-1.645, -2.747, 14.269], [3.156, -10.947, 14.216], [-5.764, -11.864, 16.828], [-4.418, -17.252, 16.696], [-10.103, -15.54, 16.873], [-8.267, -21.159, 16.723], [-8.404, -10.926, 16.872], [-7.39, -16.522, 16.826], [-12.737, -14.973, 16.696], [-11.028, -20.646, 16.717], [-6.609, -8.911, 16.694], [-5.258, -14.688, 16.862], [-10.61, -12.77, 16.834], [-9.21, -18.511, 16.722], [-7.928, -13.727, 17.032], [-6.327, -19.22, 16.97], [-11.866, -17.81, 16.969], [-10.314, -23.296, 16.97], [-6.749, -14.9, 19.275], [-8.275, -9.379, 19.253], [-10.681, -18.994, 19.232], [-12.253, -13.475, 19.228], [-9.531, -14.142, 19.276], [-7.946, -19.651, 19.231], [-5.546, -10.087, 19.228], [-3.987, -15.58, 19.249], [-7.483, -12.116, 19.271], [-5.965, -17.594, 19.225], [-11.501, -16.198, 19.249], [-9.882, -21.692, 19.232], [-8.772, -16.905, 19.268], [-10.256, -11.386, 19.27], [-4.735, -12.861, 19.266], [-6.341, -7.324, 19.245], [-9.108, -12.58, 21.642], [-7.526, -18.06, 21.642], [-13.063, -16.69, 21.642], [-11.481, -22.17, 21.642], [-6.339, -13.265, 21.642], [-4.757, -18.745, 21.642], [-10.294, -17.375, 21.642], [-8.712, -22.855, 21.642], [-8.317, -15.32, 21.642], [-6.735, -20.8, 21.642], [-12.272, -19.43, 21.642], [-10.69, -24.91, 21.642], [-7.13, -10.525, 21.642], [-5.548, -16.005, 21.642], [-11.085, -14.635, 21.642], [-9.503, -20.115, 21.642], [-5.944, -11.667, 23.997], [-4.362, -17.147, 23.997], [-9.899, -15.777, 23.997], [-8.317, -21.257, 23.997], [-8.712, -10.982, 23.997], [-7.13, -16.462, 23.997], [-12.667, -15.092, 23.997], [-11.085, -20.572, 23.997], [-6.735, -8.927, 23.997], [-5.153, -14.407, 23.997], [-10.69, -13.037, 23.997], [-9.108, -18.517, 23.997], [-7.921, -13.722, 23.997], [-6.339, -19.202, 23.997], [-11.876, -17.832, 23.997], [-10.294, -23.312, 23.997]]}, "structure_relaxed_by_DFT": {"cell_angstrom": [[-7.91, -8.22, 0.0], [3.164, -10.96, 0.0], [0.0, 0.0, 29.497]], "elements": ["B", "B", "B", "B", "B", "B", "B", "B", "B", "B", "B", "B", "B", "B", "B", "B", "B", "B", "B", "B", "B", "B", "B", "B", "B", "B", "Zr", "Zr", "Zr", "Zr", "Zr", "Zr", "Zr", "Zr", "Zr", "Zr", "Zr", "Zr", "Zr", "B", "B", "B", "B", "B", "B", "B", "B", "B", "B", "B", "B", "B", "B", "B", "B", "B", "B", "B", "B", "B", "B", "B", "B", "B", "B", "Zr", "Zr", "Zr", "Zr", "Zr", "Zr", "Zr", "Zr", "Zr", "Zr", "Zr", "Zr", "Zr", "B", "B", "B", "B", "B", "B", "B", "B", "B", "B", "B", "B", "B", "B", "B", "B", "B", "B", "B", "B", "B", "B", "B", "B", "B", "B", "Zr", "Zr", "Zr", "Zr", "Zr", "Zr", "Zr", "Zr", "Zr", "Zr", "Zr", "Zr", "Zr", "Al", "Al", "Al", "Al", "Al", "Al", "Al", "Al", "Al", "Al", "Al", "Al", "Sc", "Sc", "Sc", "Sc", "Al", "Al", "Al", "Al", "Al", "Al", "Al", "Al", "Al", "Al", "Al", "Al", "Sc", "Sc", "Sc", "Sc", "Al", "Al", "Al", "Al", "Al", "Al", "Al", "Al", "Al", "Al", "Al", "Al", "Sc", "Sc", "Sc", "Sc", "Al", "Al", "Al", "Al", "Al", "Al", "Al", "Al", "Al", "Al", "Al", "Al", "Sc", "Sc", "Sc", "Sc"], "positions_angstrom": [[-3.163, -14.614, 5.5], [-4.745, -11.874, 5.5], [-6.327, -9.134, 5.5], [-1.581, -11.874, 5.5], [-3.163, -9.134, 5.5], [-4.745, -6.394, 5.5], [0.001, -9.134, 5.5], [-1.581, -6.394, 5.5], [-3.163, -3.653, 5.5], [1.583, -6.394, 5.5], [0.001, -3.653, 5.5], [1.583, -11.874, 5.5], [-4.745, -17.354, 5.5], [-1.583, -15.526, 5.5], [-3.165, -12.786, 5.5], [-4.746, -10.046, 5.5], [-0.001, -12.786, 5.5], [-1.583, -10.046, 5.5], [-3.165, -7.306, 5.5], [1.581, -10.046, 5.5], [-0.001, -7.306, 5.5], [-1.583, -4.566, 5.5], [-4.746, -15.526, 5.5], [-6.328, -12.786, 5.5], [-0.001, -1.826, 5.5], [-6.328, -7.306, 5.5], [-3.164, -16.44, 7.142], [-4.746, -13.7, 7.142], [-6.328, -10.96, 7.142], [-1.582, -13.7, 7.142], [-3.164, -10.96, 7.142], [-4.746, -8.22, 7.142], [0.0, -10.96, 7.142], [-1.582, -8.22, 7.142], [-3.164, -5.48, 7.142], [1.582, -8.22, 7.142], [0.0, -5.48, 7.142], [-1.582, -2.74, 7.142], [-7.91, -8.22, 7.142], [-3.164, -14.614, 8.954], [-4.746, -11.874, 8.954], [-6.328, -9.134, 8.954], [-1.582, -11.874, 8.954], [-3.164, -9.134, 8.954], [-4.746, -6.394, 8.954], [0.0, -9.134, 8.954], [-1.582, -6.394, 8.954], [-3.164, -3.653, 8.954], [1.582, -6.394, 8.954], [0.0, -3.653, 8.954], [1.582, -11.874, 8.954], [-4.746, -17.354, 8.954], [-1.582, -15.527, 8.954], [-3.164, -12.787, 8.954], [-4.746, -10.047, 8.954], [0.0, -12.787, 8.954], [-1.582, -10.047, 8.954], [-3.164, -7.307, 8.954], [1.582, -10.047, 8.954], [0.0, -7.307, 8.954], [-1.582, -4.567, 8.954], [-4.746, -15.527, 8.954], [-6.328, -12.787, 8.954], [0.0, -1.827, 8.954], [-6.328, -7.307, 8.954], [-3.166, -16.439, 10.732], [-4.748, -13.696, 10.735], [-6.333, -10.961, 10.734], [-1.581, -13.701, 10.734], [-3.165, -10.962, 10.734], [-4.744, -8.221, 10.732], [-0.001, -10.96, 10.734], [-1.577, -8.222, 10.736], [-3.162, -5.485, 10.734], [1.583, -8.217, 10.734], [-0.001, -5.481, 10.742], [-1.586, -2.745, 10.735], [-0.002, -0.003, 10.732], [-3.169, -14.607, 12.501], [-4.758, -11.864, 12.512], [-6.339, -9.136, 12.492], [-1.583, -11.876, 12.508], [-3.156, -9.136, 12.502], [-4.741, -6.404, 12.493], [0.014, -9.131, 12.512], [-1.58, -6.408, 12.512], [-3.169, -3.67, 12.512], [1.591, -6.386, 12.512], [-0.014, -3.65, 12.512], [1.575, -11.882, 12.501], [-4.743, -17.346, 12.492], [-1.578, -15.533, 12.501], [-3.171, -12.779, 12.5], [-4.754, -10.052, 12.5], [-0.007, -12.799, 12.501], [-1.572, -10.049, 12.5], [-3.154, -7.321, 12.51], [1.581, -10.041, 12.5], [0.01, -7.312, 12.513], [-1.592, -4.576, 12.512], [-4.742, -15.513, 12.51], [-6.331, -12.776, 12.512], [-0.018, -1.832, 12.51], [-6.329, -7.309, 12.501], [-3.142, -16.437, 14.182], [-4.725, -13.654, 14.242], [-6.364, -10.914, 14.245], [-1.607, -13.706, 14.203], [-3.157, -10.942, 14.202], [-4.754, -8.247, 14.181], [0.013, -10.981, 14.203], [-1.553, -8.267, 14.24], [-3.191, -5.536, 14.244], [1.64, -8.216, 14.244], [-0.0, -5.48, 14.161], [-1.637, -2.746, 14.242], [3.145, -10.944, 14.18], [-5.77, -11.834, 16.828], [-4.4, -17.259, 16.637], [-10.091, -15.548, 16.876], [-8.259, -21.155, 16.691], [-8.419, -10.92, 16.878], [-7.362, -16.518, 16.826], [-12.745, -14.982, 16.639], [-11.024, -20.652, 16.687], [-6.604, -8.898, 16.637], [-5.245, -14.68, 16.871], [-10.621, -12.794, 16.832], [-9.211, -18.512, 16.688], [-7.919, -13.717, 17.036], [-6.32, -19.208, 16.954], [-11.87, -17.807, 16.954], [-10.306, -23.306, 16.954], [-6.758, -14.888, 19.286], [-8.28, -9.365, 19.266], [-10.681, -18.996, 19.236], [-12.257, -13.472, 19.241], [-9.513, -14.138, 19.287], [-7.945, -19.645, 19.236], [-5.538, -10.081, 19.242], [-3.97, -15.578, 19.264], [-7.486, -12.126, 19.286], [-5.96, -17.596, 19.24], [-11.506, -16.205, 19.266], [-9.876, -21.688, 19.239], [-8.778, -16.903, 19.223], [-10.248, -11.38, 19.226], [-4.731, -12.868, 19.223], [-6.336, -7.323, 19.175], [-9.106, -12.575, 21.632], [-7.524, -18.055, 21.632], [-13.061, -16.685, 21.632], [-11.479, -22.166, 21.632], [-6.338, -13.26, 21.632], [-4.756, -18.74, 21.632], [-10.293, -17.37, 21.632], [-8.711, -22.85, 21.632], [-8.315, -15.315, 21.632], [-6.733, -20.795, 21.632], [-12.27, -19.425, 21.632], [-10.688, -24.906, 21.632], [-7.129, -10.52, 21.632], [-5.547, -16.0, 21.632], [-11.084, -14.63, 21.632], [-9.502, -20.11, 21.632], [-5.942, -11.662, 23.987], [-4.36, -17.142, 23.987], [-9.897, -15.772, 23.987], [-8.315, -21.252, 23.987], [-8.711, -10.977, 23.987], [-7.129, -16.457, 23.987], [-12.666, -15.087, 23.987], [-11.084, -20.567, 23.987], [-6.733, -8.922, 23.987], [-5.151, -14.402, 23.987], [-10.688, -13.032, 23.987], [-9.106, -18.512, 23.987], [-7.92, -13.717, 23.987], [-6.338, -19.197, 23.987], [-11.875, -17.827, 23.987], [-10.293, -23.307, 23.987]]}, "work_of_adhesion_is_capped": "The calculated work to part is larger than the metal's own work of cohesion, so the work of adhesion is the latter. The work to part is the interface's, and a margin of under about 0.1 J/m² doesn't settle which would break first.", "run_times": ["search of a film's placings with PET-MAD (181 atoms): 117 s on 16 vCPUs (AMD EPYC).", "r²SCAN+rVV10 relaxation of a slab, 5 runs (64 to 181 atoms): 47 to 262 s each on 16 vCPUs (AMD EPYC, Intel Xeon)."]}